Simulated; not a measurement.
{"formula": "TiCoRuGe", "space_group": "F-43m", "property": "Mössbauer parameters", "of": {"nucleus": "99Ru"}, "method": {"name": "r²SCAN", "program": "dft", "known_error": "In our tests its isomer shifts missed 11 measured ones by 0.06 mm/s on average, of a range of 1.9."}, "notes": ["The parameters are for atoms at rest. Velocities are for the γ ray of 89.4 keV. The coupling is eQVzz, for the excited level's tabulated quadrupole moment Q of +231 mb (Stone, IAEA, INDC(NDS)-0833, 2021).", "The hyperfine field rests on the calculated magnetic order, leaves out its orbital and dipolar parts, which can be as large, and isn't given as a value. In our tests on two oxides, with parallel spins, it was 0.9 and 2.9 times the measured one.", "The isomer shift is against Ru metal, from the density at the nucleus by a straight line that is fitted to the measured shifts of 11 sites. Four of those are complex ions, which we calculated in salts of our own choice. We haven't compared this nucleus's calculated couplings with measured ones.", "The gradients are those of the magnetic state, whose order, uneven filling of the orbitals or slight distortion can give a site a gradient or an asymmetry that the structure's symmetry forbids.", "The remaining notes are on the crystal's structure and ground state.", "r²SCAN puts the magnetic metals Cr, Fe and Co too low in energy beside many of their compounds, so one that has been made can seem unstable, most of all where that element is among its competing phases.", "r²SCAN can give a metal moments that are too large, or that the real one lacks, and can choose the wrong order."], "values": {"sites": {"Ru": {"isomer_shift_mm_per_s": -0.29, "quadrupole_coupling_mm_per_s": -0.03, "Vzz_1e21_V_per_m2": -0.41, "asymmetry": 0, "Vzz_axis": "along ⟨100⟩", "contact_hyperfine_field_T": null}}}, "structure": {"cell": {"a": 5.949}, "sites": [["Ti", "4a", 0, 0, 0], ["Co", "4c", 0.25, 0.25, 0.25], ["Ru", "4d", 0.75, 0.75, 0.75], ["Ge", "4b", 0.5, 0.5, 0.5]], "relaxed_in": "r²SCAN", "starting_structure": "a calculated one from the Open Quantum Materials Database"}, "ground_state": {"method": "r²SCAN", "program": "dft", "energy_above_hull_meV_per_atom": 86, "magnetic_order": "antiferromagnetic"}, "notes_on_the_results": {"notes": ["At Ru the calculation gives a contact hyperfine field of size 0.6 T.", "By Löwdin's projections, Ru's d orbitals hold 7.57 electrons, and dxy + dx²−y² − (dxz + dyz)/2 − dz² is −0.01, with z along the axis of Vzz. These counts move charge from anions to cations, so they compare only between sites with like neighbours, and to about 0.03 electron. A positive imbalance makes Vzz more positive, but uneven p orbitals, which aren't counted, often outweigh it.", "The structure's symmetry would allow no gradient at Ru, but the magnetic order, or a distortion too slight to be shown, breaks that symmetry."]}, "run_times": {"this_property": ["r²SCAN single point with electric field gradients, 2 runs (8 atoms, spin-polarised): 74 s (1,694 k-points) and 3.1 min (3,600 k-points) on 16 vCPUs (Intel Xeon).", "r²SCAN single point (8 atoms, 810 k-points, spin-polarised): 3.0 min on 4 vCPUs (Intel Xeon).", "Together these used 81 vCPU-minutes."]}}